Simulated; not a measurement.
{"formula": "SmPd2Al3", "space_group": "P6/mmm", "property": "the elastic constants, and the bulk, shear and Young's moduli, in HSE06+D3", "method": {"name": "small strains in HSE06, starting from the crystal as relaxed in HSE06+D3", "program": "dft", "run_in": "HSE06+D3", "as_run": ["The DFT code strained the relaxed crystal in HSE06+D3. Its stresses are corrected for a coarse k-mesh by runs of r²SCAN+rVV10. r²SCAN+rVV10 has next to no gap there, so a second coarse mesh checks that correction."], "in_general": "The crystal is relaxed in HSE06, with D3 dispersion if its ground state is in HSE06+D3 or has layers, chains or molecules, and strained slightly along each independent direction, in its magnetic order. Each cell's atoms are relaxed on a coarse k-mesh, and r²SCAN's change of stress on a fine one corrects for that, except in magnetic, correlated or nearly gapless insulators. The moduli are Hill's means at 0 K. The DFT code relaxes the crystal and each strained cell's atoms, and gives the stresses. Our own scripts combine them and fit the constants.", "caveats": ["Those differ slightly, which adds to the error of any difference between the runs, and can by itself fail a check.", "Our PAW files hold the 4f electrons of Sm in the core, as those of a trivalent ion, so its 4f moments and levels are left out unless a method treats that shell by name."]}, "notes": ["The DFT code strained the relaxed crystal in HSE06+D3. Its stresses are corrected for a coarse k-mesh by runs of r²SCAN+rVV10. r²SCAN+rVV10 has next to no gap there, so a second coarse mesh checks that correction."], "structure": {"cell": {"a": 5.331, "c": 4.142}, "sites": [["Sm", "1a", 0, 0, 0], ["Pd", "2c", "1/3", "2/3", 0], ["Al", "3g", 0.5, 0, 0.5]], "relaxed_in": "HSE06+D3", "starting_structure": "a measured one from the Crystallography Open Database"}, "values": {"bulk_modulus_in_HSE06+D3_in_GPa": 132, "shear_modulus_in_HSE06+D3_in_GPa": 75, "Young's_modulus_in_HSE06+D3_in_GPa": 190}, "notes_on_the_results": {"notes": ["Elastic constants in GPa (atoms relaxed under strains of about 2%, x along a and y in the plane of a and b): C₁₁ = 214, C₁₂ = 77.6, C₁₃ = 84.8, C₃₃ = 277, C₄₄ = 79.4.", "A polycrystal, by Hill's mean: bulk modulus 132 GPa, shear modulus 75.4 GPa, Young's modulus 190 GPa, Poisson's ratio 0.26.", "With 189 k-points on the coarse mesh in place of 150, the bulk and shear moduli are 132 and 75.9 GPa, and single strains' stiffnesses move by up to 2%.", "Held at HSE06+D3's lattice and not its own, and with its atoms relaxed, r²SCAN+rVV10 gives a bulk modulus of 146 GPa and a shear modulus of 76.1 GPa."], "on_the_method": {"caveats": ["With 189 k-points on the coarse mesh in place of 150, the bulk and shear moduli are 132 and 75.9 GPa, and single strains' stiffnesses move by up to 2%."]}}, "run_times": {"this_calculation": ["r²SCAN+rVV10 relaxation in a fixed cell for the elastic constants, 5 runs (6 atoms, 2,704 k-points): from 6 s (1 step) to 1.7 min (3 steps) on 16 vCPUs, summing to 2.6 min.", "HSE06+D3 relaxation in a fixed cell for the elastic constants, 4 runs (6 atoms, 150 k-points): from 18 s (1 step) to 87 s (2 steps) on 16 vCPUs (AMD EPYC), summing to 3.0 min.", "r²SCAN+rVV10 single point for the elastic constants, 8 runs (6 atoms): from 5 s (150 k-points) to 6 s (189 k-points) on 4 vCPUs (AMD EPYC), summing to 44 s.", "r²SCAN+rVV10 single point for the elastic constants, 2 runs (6 atoms, 2,704 k-points): 14 s each on 4 vCPUs (AMD EPYC).", "r²SCAN+rVV10 single point for the elastic constants, 2 runs (6 atoms, 2,704 k-points): 13 to 14 s each on 16 vCPUs (AMD EPYC).", "HSE06+D3 single point for the elastic constants, 4 runs (6 atoms, 189 k-points): 33 to 65 s each on 16 vCPUs, summing to 3.1 min.", "Together these used 2.5 vCPU-hours."]}}